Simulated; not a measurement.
{"formula": "CuTa2O6", "space_group": "P-1", "property": "Bader charges", "method": {"name": "r²SCAN+U (U = 3 eV on Cu), with Bader's analysis of the density", "program": "our DFT code", "known_error": "In our tests on over 100 crystals, our DFT code's and VASP's mean charges of an element differed by 0.01 e in the median, and by about 0.3 e at most, in perchlorates, where our DFT code's match a calculation with all the electrons."}, "notes": ["Sites are numbered by element in the order of the structure's list, and are given only where an element's atoms differ by 0.05 e or more.", "A Bader charge is not an oxidation state: in a salt it's usually smaller, and in an alloy it also counts how the atoms share the space.", "Our own script averages the atoms' charges, and gives any maximum of the density on a bond between two like atoms of a non-metal or metalloid to those atoms.", "The values leave out spin–orbit coupling.", "The remaining notes are on the crystal's structure and ground state.", "In our tests on ten oxides and oxychlorides of divalent Cu, the gap in r²SCAN with a U missed measured ones by 0.4 eV on average, and was from 1.0 too narrow to 0.4 too wide.", "r²SCAN+U can choose the wrong magnetic order, or give one to a crystal that really has none."], "structure": {"cell": {"a": 3.845, "b": 5.161, "c": 6.453, "alpha": 67.74, "beta": 79.21, "gamma": 70.97}, "sites": [["Cu", "1a", 0, 0, 0], ["Ta", "2i", 0.1681, 0.276, 0.3624], ["O", "2i", 0.014, 0.6823, 0.2952], ["O", "2i", 0.2452, 0.2036, 0.1026], ["O", "2i", 0.3133, 0.8224, 0.5724]], "relaxed_in": "r²SCAN+U (U = 3 eV on Cu)", "starting_structure": "a calculated one from the Open Quantum Materials Database"}, "values": {"mean_charges_e": {"Cu": 1.31, "Ta": 2.97, "O": -1.21}, "charges_of_unlike_sites_e": {"O1": -1.21, "O2": -1.11, "O3": -1.29}, "mean_basin_volumes_Å3": {"Cu": 10.6, "Ta": 9.6, "O": 13.7}}, "ground_state": {"method": "r²SCAN+U", "program": "our DFT code", "energy_above_hull_meV_per_atom": 60, "magnetic_order": "antiferromagnetic"}, "notes_on_the_results": {"notes": ["The remaining notes are on the crystal's structure and ground state.", "The crystal lies 60 meV per atom above another structure of this formula, one from OQMD in space group Pmmm."]}, "run_times": {"this_property": ["Our DFT code, r²SCAN+U single point with Bader charges (18 atoms, 175 k-points, spin-polarised): 28 s on 16 vCPUs (AMD EPYC)."]}}